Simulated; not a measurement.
{"formula": "RbNa2PbF8", "space_group": "P2/m", "property": "altermagnetism and spin splitting", "method": {"name": "r²SCAN", "program": "dft", "known_error": "Its classing of a given order agreed with a second analysis for all 137 antiferromagnets in our tests, so it is as sure as the calculated order and structure."}, "notes": ["The values leave out spin–orbit coupling.", "The remaining notes are on the crystal's structure and ground state.", "Where the moments lie on non-metals, the gap in r²SCAN can be far narrower than a hybrid functional's.", "r²SCAN can choose the wrong magnetic order, or give one to a crystal that really has none."], "values": {"is_altermagnet": false, "largest_spin_moment_within_a_sphere_μB": 0.48}, "structure": {"cell": {"a": 5.051, "b": 7.876, "c": 5.069, "beta": 90.63}, "sites": [["Rb", "1a", 0, 0, 0], ["Na", "2l", 0.5, 0.2764, 0.5], ["Pb", "1b", 0, 0.5, 0], ["F", "2m", 0.4682, 0, 0.3099], ["F", "2n", 0.3261, 0.5, 0.2546], ["F", "4o", 0.1595, 0.3058, 0.7756]], "relaxed_in": "r²SCAN", "starting_structure": "a calculated one from the Alexandria database"}, "ground_state": {"method": "r²SCAN", "program": "dft", "energy_above_hull_meV_per_atom": 24, "magnetic_order": "antiferromagnetic"}, "notes_on_the_results": {"notes": ["In the calculated order, spins are parallel out to 1.95 Å, and opposed in all of the F1–F1 pairs at 3.16 Å. An element's sites are numbered as they come in the structure. The real crystal's pattern can be another.", "It isn't an altermagnet, since a translation takes one spin's atoms to the other's, which makes the two spins' bands the same at every k-point. None of the orders that were searched is one.", "The remaining notes are on the crystal's structure and ground state.", "The crystal's relaxation began in space group P-1 with 12 atoms in the primitive cell, and ended within 0.03 Å of the higher symmetry of space group P2/m."]}}